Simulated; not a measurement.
{"formula": "RbNa2RhH6", "space_group": "P-3m1", "property": "electric field gradients and quadrupole couplings", "method": {"name": "r²SCAN", "program": "dft", "known_error": "In our tests on 74 crystals, 83 quadrupole couplings of various elements lay typically 10% from the measured ones, and within 25% four times in five, though small ones can be far off."}, "notes": ["The gradients are for atoms at rest. Vzz is the tensor's principal value of largest size. A coupling is the size of eQVzz/h, for the isotope's tabulated quadrupole moment Q (Stone, IAEA, INDC(NDS)-0833, 2021).", "Our tests had no ²H.", "The remaining notes are on the crystal's structure and ground state.", "The gap in r²SCAN is typically 20 to 30% too narrow, by our tests."], "structure": {"cell": {"a": 5.302, "c": 6.966}, "sites": [["Rb", "1a", 0, 0, 0], ["Na", "2d", "1/3", "2/3", 0.4345], ["Rh", "1b", 0, 0, 0.5], ["H", "6i", 0.1447, 0.8553, 0.6434]], "relaxed_in": "r²SCAN", "starting_structure": "a calculated one from the Alexandria database"}, "values": {"sites": {"Rb": {"Vzz_1e21_V_per_m2": -17.1, "asymmetry": 0.0, "isotope": "87Rb", "quadrupole_coupling_size_MHz": 55.0, "highest_NQR_line_MHz": 27.5}, "Na": {"Vzz_1e21_V_per_m2": 1.54, "asymmetry": 0.0, "Vzz_axis": "along c", "isotope": "23Na", "quadrupole_coupling_size_MHz": 3.86, "highest_NQR_line_MHz": 1.93}, "Rh": {"Vzz_1e21_V_per_m2": 2.04, "asymmetry": 0.0}, "H": {"Vzz_1e21_V_per_m2": 1.02, "asymmetry": 0.18, "isotope": "2H", "quadrupole_coupling_size_MHz": 0.071, "highest_NQR_line_MHz": 0.056}}}, "ground_state": {"method": "r²SCAN", "program": "dft", "energy_above_hull_meV_per_atom": 41, "magnetic_order": "none"}, "run_times": {"this_property": ["r²SCAN single point with electric field gradients (10 atoms, 288 k-points): 11 s on 4 vCPUs (Intel Xeon)."]}}